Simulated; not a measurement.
{"material": "amorphous SiO₂/largely crystalline HfO₂ with an oxide layer of 75% Ge and 25% Po", "family": "dipole layers between amorphous silica and largely crystalline hafnia", "design": {"dopant": "Po", "codopant": "Ge", "share": 75}, "added_cations_1e14_per_cm2": {"Ge": 5.44, "Po": 1.81}, "method": "Learned potentials made this structure. NEP89 quenched the two films, and PET-MAD relaxed them, and then, with every mass set to 25 u, melted the middle of the stack at 5000 K, held it at 3200 K for 4.5 ps, cooled it to 1400 K in 9 ps and then to 100 K, and relaxed it. r²SCAN at 500 eV (PAW, Γ point, dipole correction) then relaxed it for up to 12 steps, towards 0.12 eV/Å. Atoms tagged 0 stayed where the potentials put them, and those tagged 2 moved as one body. The undoped stacks' and crystalline oxides' values were calculated beforehand in the DFT code, with the same PAW files. A threshold shift is the vacuum step of a blank, which is the same stack with a layer of HfO₂, less this stack's.", "check_against_measurements": "This method missed its check: for six elements, differences between mean shifts were 0.32 V off, where 0.25 was allowed and predicting no change gives 0.44. That supports a large change's direction, and not its size. The other quantities are unchecked. No measured shift was compared for Ge. No measured shift was compared for Po.", "limits": "There is no silicon channel, gate metal or fixed charge, and the layer was put at the interface by hand. The potentials have no explicit long-range electrostatics. PET-MAD's energies favour large dipoles more than r²SCAN's do, so it probably exaggerates differences between layers. The slab's free faces can set its gap. The melt's height is fixed by an assumed volume for each oxide, which the added thickness mostly repeats.", "note": "This is one small glass. Its step scatters from glass to glass by 0.6 to 1.2 V, depending on the layer, so only the mean of many is a prediction. A state's shares are as the DFT code divides it among the atoms, and another division would give other shares.", "zero_of_the_shifts": "The blank only adds HfO₂ to HfO₂, which should shift nothing, yet its vacuum step lies 0.26 ± 0.05 V from that of the stack with no layer, for an unknown cause. So the zero of these shifts is unsure by about that much, and those from the blank were mostly more negative than the measured ones.", "threshold_shift_of_all_cells_V": {"mean": -0.609, "standard_error": 0.074, "cells": 126, "mean_from_the_stack_with_no_layer": -0.348}, "r2SCAN": {"vacuum_step_hafnia_less_silica_eV": 0.477, "slab_gap_eV": 2.444, "highest_filled_state_shares": {"Si": 0.0, "O": 0.93, "Hf": 0.07, "Ge": 0.0, "Po": 0.0}, "lowest_empty_state_shares": {"Si": 0.04, "O": 0.51, "Hf": 0.02, "Ge": 0.05, "Po": 0.38}, "threshold_shift_V": -1.95, "largest_force_left_eV_per_angstrom": 0.084, "dopants": {"Ge": {"effective_coordination_number": 3.94, "oxygen_bond_angstrom": 1.756, "share_of_its_oxygens_on_Si": 0.14, "share_of_its_oxygens_on_Hf": 0.77}, "Po": {"effective_coordination_number": 3.99, "oxygen_bond_angstrom": 2.128, "share_of_its_oxygens_on_Si": 0.44, "share_of_its_oxygens_on_Hf": 0.67}}, "Si_O_Si_bridges": 44, "oxygens_on_one_Si": 8, "O_O_bonds": 0}, "structure_from_the_learned_potentials": {"cell_angstrom": [10.5, 10.5, 29.0], "elements": "Si Si O O O O O Si O O Si O O O Si O O O Si O O Si Si O O O O Si O O O O Si O Si O Si O Si O O O O O Si O Si Si Si O O Si Si O O O O O O Si O O O O O Si O Si Si O Si O O O O Hf O Hf Hf Hf O O O O O O Hf Hf Hf O O O Hf Hf Hf O O O O O Hf O O O O Hf Hf O O Hf O Hf O O O Hf Hf O O O Hf Hf O O Hf O Hf Hf O Hf O Hf O O O O O O O O O O O O O O O Ge O Po O O O O Ge O O Ge Ge O Po O O Ge Ge O O O", "tags": "000111010100000011001001000110110001111011011111100000000101101100010110222122122112112112122112112122221111222212121212121111222122111111112222111111111111111111111111", "positions_angstrom": [[7.484, 8.54, 6.096], [7.099, 0.85, 6.084], [1.597, 6.34, 5.753], [5.194, 0.015, 11.779], [4.096, 6.719, 10.828], [8.095, 10.119, 11.441], [4.735, 9.194, 8.762], [0.397, 8.62, 12.293], [6.748, 2.186, 5.218], [9.715, 1.765, 11.054], [2.865, 2.581, 6.221], [6.34, 3.605, 7.328], [8.898, 7.745, 6.142], [1.711, 3.65, 5.784], [1.023, 4.974, 6.395], [5.766, 0.5, 6.984], [2.673, 4.696, 12.741], [6.708, 7.118, 11.317], [5.43, 6.338, 5.859], [4.28, 2.982, 5.58], [7.007, 1.74, 12.17], [6.027, 9.98, 8.234], [9.657, 0.68, 7.914], [5.279, 4.879, 12.112], [5.428, 6.012, 7.474], [2.886, 7.628, 7.71], [1.308, 4.886, 7.997], [3.912, 3.982, 11.926], [1.506, 6.272, 10.209], [9.919, 5.189, 6.203], [6.546, 0.361, 9.563], [0.836, 1.047, 15.357], [6.574, 5.019, 8.111], [10.076, 2.051, 8.709], [5.82, 3.424, 5.787], [1.51, 2.728, 10.175], [6.669, 0.43, 11.211], [0.827, 3.499, 14.569], [2.564, 7.288, 10.891], [6.456, 7.503, 5.43], [3.582, 1.261, 10.158], [10.077, 4.492, 9.848], [7.07, 8.876, 7.644], [1.788, 7.773, 12.254], [5.589, 5.99, 10.931], [6.219, 5.121, 9.688], [7.404, 1.862, 13.768], [3.882, 0.987, 11.753], [9.444, 0.133, 10.689], [3.097, 2.569, 7.82], [2.08, 8.963, 5.624], [1.762, 10.338, 6.454], [2.645, 7.499, 6.106], [8.332, 1.097, 7.104], [2.472, 10.2, 7.898], [7.482, 9.965, 5.284], [10.321, 6.966, 8.154], [2.564, 8.687, 10.082], [4.007, 6.961, 5.416], [0.492, 5.71, 9.115], [2.684, 0.31, 12.628], [2.395, 1.121, 5.7], [9.367, 10.182, 9.138], [3.707, 3.866, 10.281], [0.201, 0.15, 6.784], [9.241, 6.435, 7.032], [7.943, 5.784, 7.724], [10.423, 2.882, 9.997], [3.154, 8.936, 8.632], [0.284, 9.886, 11.224], [2.982, 2.626, 9.473], [5.884, 4.93, 5.132], [5.679, 4.02, 21.852], [5.681, 7.521, 21.845], [8.207, 0.527, 22.046], [5.993, 7.636, 19.736], [8.204, 7.525, 22.043], [4.422, 0.52, 23.429], [0.401, 7.559, 19.737], [9.672, 4.023, 23.441], [2.952, 7.518, 22.036], [1.463, 6.975, 17.96], [1.574, 9.175, 20.213], [0.432, 0.534, 21.848], [6.832, 0.087, 17.768], [9.664, 5.752, 19.416], [4.424, 4.019, 23.435], [4.618, 10.312, 17.424], [7.529, 5.048, 14.299], [5.712, 2.273, 23.809], [7.005, 5.726, 20.176], [0.428, 4.021, 21.858], [9.673, 7.524, 23.43], [5.195, 3.539, 16.146], [3.172, 5.708, 18.409], [3.273, 2.266, 23.864], [3.401, 0.857, 18.552], [8.712, 4.448, 15.727], [0.464, 9.275, 23.792], [7.065, 9.101, 20.288], [1.841, 9.271, 22.325], [0.43, 7.52, 21.848], [2.956, 0.524, 22.039], [3.274, 9.269, 23.85], [9.523, 6.677, 16.731], [0.214, 0.213, 19.703], [5.722, 4.17, 19.704], [0.455, 8.82, 16.129], [8.523, 5.779, 23.863], [9.676, 0.525, 23.433], [5.683, 0.531, 21.85], [1.837, 2.271, 22.338], [7.721, 7.094, 14.018], [5.712, 9.272, 23.797], [1.466, 2.195, 20.153], [7.089, 5.773, 22.335], [9.901, 2.834, 15.913], [8.204, 4.024, 22.055], [1.643, 5.679, 20.138], [3.274, 5.774, 23.861], [8.474, 5.391, 17.825], [7.091, 9.275, 22.333], [4.773, 8.743, 18.626], [6.811, 2.445, 20.166], [0.423, 4.07, 19.636], [9.946, 3.755, 17.799], [4.421, 7.518, 23.425], [1.836, 5.768, 22.337], [8.525, 9.274, 23.861], [7.734, 1.835, 18.555], [0.463, 5.776, 23.809], [7.088, 2.275, 22.34], [4.12, 2.456, 12.443], [8.321, 5.114, 12.462], [4.158, 2.992, 20.108], [7.131, 3.737, 17.933], [0.864, 0.57, 17.859], [1.497, 6.189, 15.106], [9.734, 9.037, 19.204], [2.088, 3.822, 18.342], [8.525, 2.273, 23.869], [5.712, 5.772, 23.801], [0.464, 2.27, 23.812], [2.953, 4.02, 22.052], [9.648, 7.664, 11.916], [3.508, 4.005, 15.281], [4.62, 4.318, 17.88], [2.933, 2.391, 19.126], [6.972, 0.453, 14.514], [7.795, 9.919, 16.092], [9.388, 1.74, 19.559], [3.088, 9.895, 16.189], [4.453, 6.02, 19.799], [6.033, 5.601, 15.573], [8.15, 6.865, 12.336], [8.987, 2.148, 14.058], [5.889, 8.775, 16.012], [0.662, 7.1, 16.379], [5.628, 7.081, 16.541], [8.72, 1.374, 16.653], [0.823, 1.038, 13.294], [0.295, 9.547, 13.644], [3.969, 6.769, 16.889], [1.436, 10.229, 16.467], [2.132, 4.651, 14.459], [6.567, 3.152, 14.404], [6.844, 6.829, 17.83], [5.135, 1.697, 16.62]]}, "structure_after_r2SCAN": {"cell_angstrom": [10.5, 10.5, 29.0], "elements": "Si Si O O O O O Si O O Si O O O Si O O O Si O O Si Si O O O O Si O O O O Si O Si O Si O Si O O O O O Si O Si Si Si O O Si Si O O O O O O Si O O O O O Si O Si Si O Si O O O O Hf O Hf Hf Hf O O O O O O Hf Hf Hf O O O Hf Hf Hf O O O O O Hf O O O O Hf Hf O O Hf O Hf O O O Hf Hf O O O Hf Hf O O Hf O Hf Hf O Hf O Hf O O O O O O O O O O O O O O O Ge O Po O O O O Ge O O Ge Ge O Po O O Ge Ge O O O", "tags": "000111010100000011001001000110110001111011011111100000000101101100010110222122122112112112122112112122221111222212121212121111222122111111112222111111111111111111111111", "positions_angstrom": [[7.484, 8.54, 6.096], [7.099, 0.85, 6.084], [1.597, 6.34, 5.753], [5.296, -0.228, 11.669], [4.167, 6.633, 10.888], [8.18, 9.869, 11.32], [4.735, 9.194, 8.762], [0.39, 8.376, 12.267], [6.748, 2.186, 5.218], [9.841, 1.584, 11.041], [2.865, 2.581, 6.221], [6.34, 3.605, 7.328], [8.898, 7.745, 6.142], [1.711, 3.65, 5.784], [1.023, 4.974, 6.395], [5.766, 0.5, 6.984], [2.772, 4.322, 12.689], [6.79, 6.913, 11.514], [5.43, 6.338, 5.859], [4.28, 2.982, 5.58], [7.177, 1.454, 12.156], [6.027, 9.98, 8.234], [9.657, 0.68, 7.914], [5.349, 4.693, 12.096], [5.428, 6.012, 7.474], [2.886, 7.628, 7.71], [1.308, 4.886, 7.997], [4.058, 3.728, 11.874], [1.584, 6.233, 10.167], [9.919, 5.189, 6.203], [6.627, 0.33, 9.521], [1.208, 0.513, 15.299], [6.574, 5.019, 8.111], [10.076, 2.051, 8.709], [5.82, 3.424, 5.787], [1.574, 2.622, 10.167], [6.774, 0.219, 11.158], [1.067, 2.876, 14.439], [2.642, 7.217, 10.899], [6.456, 7.503, 5.43], [3.626, 1.098, 10.092], [10.16, 4.425, 9.898], [7.07, 8.876, 7.644], [1.842, 7.631, 12.263], [5.642, 5.875, 11.005], [6.258, 5.105, 9.688], [7.683, 1.375, 13.723], [3.99, 0.757, 11.672], [9.542, -0.037, 10.653], [3.097, 2.569, 7.82], [2.08, 8.963, 5.624], [1.762, 10.338, 6.454], [2.645, 7.499, 6.106], [8.332, 1.097, 7.104], [2.472, 10.2, 7.898], [7.482, 9.965, 5.284], [10.321, 6.966, 8.154], [2.645, 8.626, 10.102], [4.007, 6.961, 5.416], [0.506, 5.684, 9.134], [2.804, 0.118, 12.55], [2.395, 1.121, 5.7], [9.448, 10.114, 9.08], [3.825, 3.695, 10.238], [0.201, 0.15, 6.784], [9.241, 6.435, 7.032], [7.943, 5.784, 7.724], [10.488, 2.798, 10.03], [3.154, 8.936, 8.632], [0.326, 9.631, 11.173], [3.037, 2.493, 9.462], [5.884, 4.93, 5.132], [6.085, 3.178, 21.72], [6.087, 6.679, 21.714], [8.612, -0.315, 21.915], [6.296, 6.881, 19.581], [8.609, 6.683, 21.912], [4.828, -0.322, 23.298], [0.734, 6.769, 19.645], [10.078, 3.181, 23.31], [3.358, 6.675, 21.905], [1.785, 6.251, 17.867], [1.957, 8.348, 20.08], [0.838, -0.309, 21.716], [7.136, -0.55, 17.533], [10.052, 4.954, 19.468], [4.83, 3.176, 23.303], [4.923, 9.612, 17.188], [7.882, 4.596, 14.369], [6.118, 1.43, 23.678], [7.436, 4.917, 19.879], [0.834, 3.179, 21.727], [10.078, 6.682, 23.298], [5.425, 2.88, 15.975], [3.486, 4.932, 18.305], [3.679, 1.424, 23.732], [3.716, 0.056, 18.389], [9.085, 3.862, 15.694], [0.87, 8.433, 23.661], [7.436, 8.263, 20.137], [2.246, 8.429, 22.193], [0.836, 6.677, 21.716], [3.362, -0.318, 21.907], [3.679, 8.426, 23.719], [9.765, 6.046, 16.903], [0.594, -0.606, 19.612], [6.042, 3.336, 19.569], [0.715, 8.147, 15.935], [8.928, 4.936, 23.731], [10.082, -0.318, 23.301], [6.089, -0.311, 21.718], [2.242, 1.429, 22.206], [8.131, 6.681, 14.144], [6.118, 8.43, 23.665], [1.831, 1.384, 20.025], [7.494, 4.931, 22.203], [10.203, 2.228, 15.935], [8.61, 3.182, 21.924], [2.051, 4.85, 20.001], [3.68, 4.931, 23.729], [8.681, 4.717, 18.009], [7.497, 8.433, 22.202], [5.183, 7.988, 18.335], [7.175, 1.646, 20.016], [0.782, 3.273, 19.58], [10.135, 2.977, 17.831], [4.827, 6.676, 23.293], [2.242, 4.926, 22.206], [8.931, 8.432, 23.73], [8.152, 1.121, 18.421], [0.869, 4.933, 23.677], [7.494, 1.432, 22.208], [4.359, 2.207, 12.338], [8.423, 4.763, 12.427], [4.485, 2.169, 19.914], [7.426, 3.003, 17.824], [1.171, -0.207, 17.742], [1.581, 5.537, 15.052], [10.082, 8.249, 19.139], [2.376, 3.021, 18.166], [8.93, 1.431, 23.737], [6.118, 4.93, 23.67], [0.87, 1.428, 23.68], [3.359, 3.178, 21.92], [9.709, 7.353, 11.841], [3.723, 3.416, 15.144], [4.92, 3.558, 17.747], [3.237, 1.594, 18.939], [7.271, -0.095, 14.345], [8.062, 9.274, 15.86], [9.745, 0.896, 19.475], [3.362, 9.175, 15.987], [4.82, 5.222, 19.66], [6.263, 5.037, 15.432], [8.278, 6.515, 12.407], [9.283, 1.614, 13.962], [6.17, 8.138, 15.8], [0.859, 6.458, 16.379], [5.849, 6.487, 16.472], [9.061, 0.699, 16.474], [0.936, 0.745, 13.29], [0.184, 9.284, 13.597], [4.209, 6.037, 16.768], [1.722, 9.552, 16.295], [2.332, 4.097, 14.395], [6.924, 2.659, 14.418], [7.118, 6.159, 17.682], [5.33, 1.016, 16.344]]}, "run_times": ["melt and quench of 2 cells with the learned potential PET-MAD, 64 runs (168 atoms): 3,401 to 5,595 s each on 4 vCPUs (AMD EPYC, Intel Xeon).", "r²SCAN relaxation, 128 runs (168 atoms): 415 to 2,333 s each on 16 vCPUs (AMD EPYC, Intel Xeon).", "HSE06 single point, 4 runs (168 atoms): 967 to 1,011 s each on 16 vCPUs (AMD EPYC)."]}